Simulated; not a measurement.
{"material": "amorphous GeO₂", "defect": "P in place of O", "method": "These results are calculated by density functional theory, in the hybrid HSE06 unless a key names another functional. The film is modelled by 6 periodic cells, with no surface, which were chosen from 11 for a low energy and a wide gap. First the learned potential PET-MAD-S 1.6 quenched them from the melt at about 60 K/ps, with springs to keep hot anions from pairing. r²SCAN then aged each by keeping whichever of over 100 local disturbances lowered it, and r²SCAN+rVV10 relaxed it to zero stress. Plain r²SCAN then relaxed its atoms once more. Each site is a random O atom of a cell. The film only relaxes about the defect, and isn't melted or annealed with it, so an impurity that was there during growth may be bonded otherwise. Our plane-wave PAW DFT code relaxed each charge at fixed volume and spin, first in r²SCAN (500 eV) from distorted starts and from the neighbouring charges' structures, and then in HSE06 (450 eV) from the best of those, at the k-point (¼, ¼, ¼), with Γ too for the band edges. Spin–orbit coupling and zero-point motion are left out. Charged cells have Kumagai and Oba's correction, and vertical levels that of Gake et al., both in our own code, with the film's dielectric constants from perturbation theory in r²SCAN, at Γ in one to three of its cells.", "known_error": "In our tests, mostly on vacancies, H and main-group guests in oxides and nitrides, a site's thermodynamic level in HSE06 moved by 0.05 eV in VASP at the same structures (root mean square), by 0.2 in a cell four times as large, and by 0.2 with 60% more starts, which moved a mean of six sites by 0.1. Most hardly moved, and a few by 1 eV or more. Those starts moved HSE06's vertical levels by 0.4 eV, and formation energies in both HSE06 and r²SCAN by 0.2, apart from two sites in Si₃N₄. Where we compared them, HSE06's gaps of such cells lay from about 1.5 eV under measured ones (SiO₂ and AlN) to about 1 over (Nb₂O₅), so whether a level near an edge is in a real film's gap isn't settled.", "check_against_measurements": "In HSE06, eleven vertical levels in amorphous oxides were 0.9 eV from measured absorption, photoemission and detrapping energies (root mean square), which misses our bar of 0.6, though an absorption also has the attraction that these leave out. The error in a change was 1.2 eV, against 2.1 for predicting none. HSE06's thermodynamic levels in two silicate glasses failed against redox potentials in melts: under 80% of pairs were in order, and changes were worse than predicting none. A melt compensates each charge and these cells don't, and the errors follow the defect's charge, by about 1 eV for each unit.", "definitions": "A level is the Fermi level at which two relaxed charges are equal in energy, whatever barrier lies between them. A vertical level keeps the atoms of its first charge, and has no attraction between electron and hole. Each method's edges are its own highest filled and lowest empty levels of the same cell with nothing added. They can be tail states, and they and the film's own traps can lie on the miscoordinated atoms that a fast quench leaves. U is the level at which a charge gains an electron less that at which it loses one. It is given only at sites where every carrier is on or beside the defect, so its mean needn't be the difference of the mean levels. A carrier counts as spread if under about half of it lies in a sphere of 15 atoms' volume. So small a cell can't hold a shallow, hydrogen-like state. A state with no unpaired electron is spin-restricted. Each method has its own state of each charge, which is the lowest that it found, except that one with a spread carrier has to be 0.7 eV lower to count, and one with a carrier trapped elsewhere 0.5 eV. Charges that weren't tried can be lower, as the film itself can trap further carriers. A bond is any contact within 0.45 Å of the covalent radii's sum that no third atom bridges at over 80°. Formation energies have the Fermi level at the method's own valence edge, and exchange atoms with black P and O₂ molecules. They leave out what the glass itself gained, where undoing the defect shows a gain. An atom's spin or share is that in its Voronoi cell.", "charges_tried": ["+1", "0", "−1"], "site": "1 of 6", "place_angstrom": [2.57, 7.23, 7.22], "bonds_of_the_O_that_was_there_in_r2scan": "Ge at 1.75, Ge at 1.75 Å", "the_host_cells_atoms_by_number_of_bonds_in_r2scan": {"Ge": {"4": 36}, "O": {"2": 72}}, "structure_before_relaxing_made_from_the_r2scan_host": {"lattice_angstrom": [[11.444, -0.068, -0.373], [-0.068, 12.42, 0.459], [-0.373, 0.459, 12.699]], "positions_angstrom": {"Ge1": [3.76, 1.46, 8.54], "Ge2": [0.64, 10.19, 10.14], "Ge3": [9.76, 11.11, 5.65], "Ge4": [7.08, 12.01, 9.67], "Ge5": [5.91, 4.74, 8.58], "Ge6": [6.96, 0.12, 1.42], "Ge7": [3.32, 8.8, 7.38], "Ge8": [0.88, 7.41, 3.14], "Ge9": [10.49, 8.45, 7.55], "Ge10": [5.76, 1.45, 11.22], "Ge11": [6.03, 5.96, 5.7], "Ge12": [4.54, 4.21, 11.34], "Ge13": [0.27, 11.69, 3.42], "Ge14": [8.16, 3.76, 5.12], "Ge15": [1.44, 3.83, 12.11], "Ge16": [4.86, 7.42, 12.42], "Ge17": [2.68, 9.98, 2.54], "Ge18": [5.54, 9.24, 9.69], "Ge19": [11.09, 4.19, 6.23], "Ge20": [-0.17, 1.21, 6.78], "Ge21": [9.24, 10.26, 10.93], "Ge22": [9.39, 7.96, 2.38], "Ge23": [6.57, 2.08, 7.36], "Ge24": [7.41, 10.18, 3.67], "Ge25": [11.04, 1.77, 0.88], "Ge26": [1.26, 6.89, 6.11], "Ge27": [7.54, 7.35, 8.1], "Ge28": [8.21, 2.91, 2.11], "Ge29": [0.89, 6.27, 0.23], "Ge30": [9.81, 11.58, 0.73], "Ge31": [2.2, 9.34, 12.5], "Ge32": [4.9, 8.51, 4.62], "Ge33": [7.41, 5.89, 1.35], "Ge34": [0.74, 2.91, 9.08], "Ge35": [9.13, 7.42, 12.09], "Ge36": [1.94, 11.64, 7.79], "O37": [2.0, 11.35, 3.38], "O38": [0.73, 11.54, 9.04], "O39": [10.75, 7.72, 3.42], "O40": [8.85, 8.56, 10.79], "O41": [8.56, 11.0, 12.35], "O42": [9.99, 7.98, 0.74], "O43": [-0.13, 2.69, 5.87], "O44": [2.2, 10.05, 10.9], "O45": [10.34, 1.03, 12.32], "O46": [4.0, 8.82, 8.98], "O47": [7.2, 0.84, 10.44], "O48": [-0.19, 7.68, 6.62], "O49": [9.27, 7.39, 8.2], "O50": [3.12, 3.36, 11.92], "O51": [4.82, 2.18, 7.36], "O52": [8.93, 3.19, 3.67], "O53": [0.53, 3.16, 10.78], "O54": [8.59, 9.48, 2.59], "O55": [8.43, 6.52, 2.62], "O56": [9.79, 12.65, 6.44], "O57": [5.65, 8.4, 11.22], "O58": [6.99, 0.42, 7.7], "O59": [0.75, 5.27, 5.72], "O60": [0.22, 4.37, 8.26], "O61": [11.0, 10.74, 1.7], "O62": [6.97, 1.68, 2.2], "O63": [11.59, 8.7, 8.89], "O64": [5.23, 5.09, 7.0], "O65": [6.9, 4.88, 4.66], "O66": [10.4, 6.26, 11.86], "O67": [4.81, 5.71, 12.12], "O68": [1.22, 12.79, 6.71], "O69": [9.61, 2.77, 1.06], "O70": [6.83, 8.86, 8.59], "O71": [6.88, 6.09, 9.13], "O72": [4.83, 6.77, 4.71], "O73": [4.55, 9.16, 6.2], "O74": [8.69, -0.15, 1.33], "O75": [0.0, 0.98, 2.76], "O76": [1.9, 7.39, 4.55], "O77": [6.58, 8.83, 4.34], "O78": [4.05, 9.3, 3.34], "O79": [2.1, 10.03, 7.13], "O80": [0.99, 2.8, 0.84], "O81": [7.37, 2.39, 5.86], "O82": [7.71, 6.5, 12.42], "O83": [2.35, 2.47, 8.58], "O84": [0.73, 8.37, 12.38], "O85": [6.99, 3.35, 8.51], "O86": [9.37, 4.56, 6.12], "O87": [4.39, 1.25, 10.16], "O88": [9.79, 9.9, 6.9], "O89": [6.29, 11.24, 2.87], "O90": [8.56, 11.1, 9.56], "O91": [7.15, 7.08, 6.42], "O92": [11.1, 10.93, 4.53], "O93": [5.89, 3.14, 11.66], "O94": [1.48, 8.75, 2.23], "O95": [4.52, 4.48, 9.6], "O96": [3.01, 10.24, 0.84], "O97": [10.94, 10.61, 10.99], "O98": [3.29, 8.02, 12.79], "O99": [8.21, 11.12, 4.89], "O100": [0.92, 6.08, 1.99], "O101": [5.96, 0.07, 0.0], "O102": [3.44, 12.25, 8.41], "O103": [5.73, 10.94, 10.03], "O104": [7.15, 4.21, 1.62], "O105": [1.58, 5.57, 12.19], "O106": [-0.32, 1.65, 8.48], "O107": [6.05, 6.98, 1.27], "P108": [2.57, 7.23, 7.22]}}, "gap_in_hse06_ev": 5.41, "gap_in_r2scan_ev": 4.13, "levels": [{"charges": "+1/0", "above_valence_edge_in_hse06_ev": 2.95, "below_conduction_edge_in_hse06_ev": 2.46, "above_valence_edge_in_r2scan_ev": 1.95}, {"charges": "0/−1", "above_valence_edge_in_hse06_ev": 4.08, "below_conduction_edge_in_hse06_ev": 1.33, "above_valence_edge_in_r2scan_ev": 3.17}], "vertical_levels": [{"from_charge": "+1", "to_charge": "0", "above_valence_edge_in_hse06_ev": 5.03, "below_conduction_edge_in_hse06_ev": 0.38}, {"from_charge": "0", "to_charge": "+1", "above_valence_edge_in_hse06_ev": 0.45, "below_conduction_edge_in_hse06_ev": 4.96}, {"from_charge": "0", "to_charge": "−1", "above_valence_edge_in_hse06_ev": 4.99, "below_conduction_edge_in_hse06_ev": 0.42}, {"from_charge": "−1", "to_charge": "0", "above_valence_edge_in_hse06_ev": 3.17, "below_conduction_edge_in_hse06_ev": 2.23}], "u_by_charge_in_hse06_ev": {"0": 1.14}, "states_in_hse06": [{"charge": "+1", "unpaired_electrons": 0, "carriers": "on or beside the defect", "lowest_of_the_charges_tried_at_fermi_levels": "below 2.95 eV", "formation_energy_in_r2scan_ev": 1.74, "correction_included_in_hse06_ev": 0.39, "bonds_of_the_added_P": "O at 1.67, Ge at 2.27, Ge at 2.40 Å", "new_bonds_between_anions": ["O48–P108 at 1.67 Å"], "unpaired_electrons_tried_in_either_method": [0, 2], "starts": {"HSE06": 1, "r²SCAN": 16}, "largest_force_ev_per_angstrom": 0.032, "relaxed_positions_of_atoms_that_moved_over_0.15_angstrom": {"Ge2": [0.62, 10.37, 10.21], "Ge3": [9.87, 10.95, 5.61], "Ge7": [3.22, 8.75, 7.49], "Ge13": [0.32, 11.84, 3.35], "Ge14": [8.0, 3.66, 5.04], "Ge19": [10.86, 3.91, 6.05], "Ge20": [-0.25, 1.0, 6.93], "Ge22": [9.37, 7.86, 2.54], "Ge26": [1.6, 6.04, 5.86], "O37": [2.05, 11.49, 3.31], "O38": [0.82, 11.69, 9.12], "O39": [10.74, 7.47, 3.56], "O42": [9.99, 7.93, 0.91], "O43": [-0.57, 2.34, 5.86], "O48": [0.38, 7.33, 7.27], "O53": [0.51, 3.44, 10.63], "O54": [8.69, 9.42, 2.82], "O55": [8.3, 6.51, 2.72], "O56": [9.94, 12.12, 6.88], "O59": [0.41, 4.93, 5.31], "O60": [0.28, 4.26, 7.93], "O63": [11.49, 8.89, 8.97], "O64": [5.12, 5.24, 7.06], "O65": [6.71, 4.76, 4.69], "O73": [4.43, 9.08, 6.29], "O75": [0.04, 1.12, 2.66], "O76": [1.98, 7.01, 4.51], "O77": [6.54, 8.92, 4.51], "O80": [0.92, 2.93, 0.71], "O81": [7.27, 2.24, 5.75], "O84": [0.75, 8.47, 12.55], "O85": [7.03, 3.38, 8.32], "O86": [9.21, 4.44, 6.07], "O88": [10.02, 9.35, 6.33], "O91": [7.24, 6.96, 6.4], "O92": [11.18, 11.16, 4.5], "O94": [1.32, 8.88, 2.61], "O98": [3.32, 8.0, 12.57], "P108": [1.83, 6.87, 7.96]}}, {"charge": "0", "unpaired_electrons": 1, "carriers": "on or beside the defect", "lowest_of_the_charges_tried_at_fermi_levels": "above 2.95 eV and below 4.08 eV", "formation_energy_in_r2scan_ev": 3.69, "bonds_of_the_added_P": "Ge at 2.27, Ge at 2.31 Å", "atoms_with_most_spin": [{"atom": "P108", "spin": 0.85}], "other_minima": [{"uncorrected_energy_over_this_in_hse06_ev": 0.14, "unpaired_electrons": 1}], "unpaired_electrons_tried_in_either_method": [1], "starts": {"HSE06": 2, "r²SCAN": 13}, "largest_force_ev_per_angstrom": 0.023, "relaxed_positions_of_atoms_that_moved_over_0.15_angstrom": {"Ge14": [8.0, 3.61, 5.09], "Ge19": [10.89, 4.09, 6.18], "Ge26": [1.09, 6.73, 6.11], "O46": [4.06, 9.05, 9.05], "O48": [-0.09, 7.93, 6.55], "O59": [0.14, 5.37, 5.55], "O76": [1.86, 7.17, 4.59], "O81": [7.08, 2.27, 5.71], "O86": [9.15, 4.21, 6.27], "O103": [5.88, 10.92, 10.14], "P108": [2.64, 6.58, 7.77]}}, {"charge": "−1", "unpaired_electrons": 0, "lowest_of_the_charges_tried_at_fermi_levels": "above 4.08 eV", "formation_energy_in_r2scan_ev": 6.86, "correction_included_in_hse06_ev": 0.19, "bonds_of_the_added_P": "Ge at 2.21, Ge at 2.22 Å", "unpaired_electrons_tried_in_either_method": [0], "starts": {"HSE06": 1, "r²SCAN": 9}, "largest_force_ev_per_angstrom": 0.011, "relaxed_positions_of_atoms_that_moved_over_0.15_angstrom": {"Ge8": [0.86, 7.37, 3.28], "Ge19": [10.96, 4.12, 6.18], "Ge26": [1.24, 6.72, 6.25], "O46": [4.07, 9.29, 8.97], "O48": [-0.13, 7.81, 6.55], "O59": [0.35, 5.33, 5.58], "O63": [11.44, 8.75, 8.94], "O64": [5.39, 4.9, 6.9], "O76": [1.88, 7.26, 4.66], "O81": [7.17, 2.33, 5.75], "O86": [9.21, 4.33, 6.22], "O90": [8.69, 11.2, 9.57], "O103": [5.96, 10.96, 10.2], "P108": [2.71, 6.63, 7.89]}}]}